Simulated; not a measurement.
{"formula": "DyB2C2", "space_group": "P4/mbm", "property": "surface energy and work function", "of": {"face": "(1 0 0)", "termination": "half a plane of Dy, with B at 0.73 Å beneath it as cut"}, "method": {"name": "r²SCAN on a slab", "program": "our DFT code", "known_error": "In our r²SCAN tests, work functions were 0.2 eV too low on average and up to 0.7 (37 faces of 16 crystals), and five elements' mean surface energies within 21% of measurement; compounds' are untested."}, "notes": ["The surface stress is rough: in our test on one face of a metal, it went from 0.8 to 1.9 N/m with the mesh and the thickness.", "The cut leaves half of one plane on each side, and a face that ends in a whole plane can have very different values.", "The cut breaks 21.1 Dy–B (2.73 Å), 21.1 Dy–C (2.68 Å), 10.5 B–C (1.60 Å) and 5.3 B–B (2.06 Å) bonds per nm², for the two new faces together.", "The slab is bare and stoichiometric. A learned potential (PET-OMat) chose its cut and starting positions, from which r²SCAN relaxed it. A reconstruction may have been missed, and no other thickness was tried.", "The remaining notes are on the crystal's structure and ground state.", "Dy is calculated as trivalent, with its 4f electrons held in the core, so their moment and levels are left out. Its PAW file is pslibrary's, regenerated with an added f projector that was set by agreement with VASP."], "values": {"surface_energy_J_per_m2": 2.35, "work_function_eV": 2.21, "tensile_surface_stress_averaged_over_directions_N_per_m": 0.1, "outer_atoms_move_out_from_slab_middle_A": {"Dy": -0.2}}, "structure": {"cell": {"a": 5.331, "c": 3.563}, "sites": [["Dy", "2a", 0, 0, 0], ["B", "4h", 0.1364, 0.6364, 0.5], ["C", "4h", 0.3378, 0.8378, 0.5]], "relaxed_in": "r²SCAN", "starting_structure": "a measured one from the Crystallography Open Database", "slab": {"atoms": 60, "thickness_A": 16.0, "surface_cell": {"a": 5.33, "b": 7.13, "gamma": 90.0}}}, "ground_state": {"method": "r²SCAN", "program": "our DFT code", "energy_above_hull_meV_per_atom": 0, "magnetic_order_without_4f_moments": "none"}, "notes_on_the_results": {"notes": ["Another cut of this face gives 2.48 J/m², as the mean of its two sides."]}, "run_times": {"this_property": ["The learned potential PET-OMat, first guess at the structure, which DFT may not use (10 atoms): 8 s on 4 vCPUs (AMD EPYC).", "The learned potential PET-OMat, screening and relaxations of candidate slabs, 3 runs (at most 112 atoms): from 89 s (1 face) to 5.3 min (12 faces) on 16 vCPUs (AMD EPYC), summing to 8.7 min.", "Our DFT code, r²SCAN relaxation in a fixed cell, 6 runs (cell with vacuum): from 21 s (30 atoms, 49 k-points, 5 steps) to 97 s (80 atoms, 24 k-points, 8 steps) on 16 vCPUs (AMD EPYC), summing to 5.3 min.", "Our DFT code, r²SCAN single point, 12 runs: from 9 s (10 atoms, 2,299 k-points) to 1.9 min (80 atoms, 54 k-points, cell with vacuum) on 16 vCPUs (AMD EPYC), summing to 7.6 min.", "Together these used 5.8 vCPU-hours.", "These runs were for 6 cuts of its faces together."]}}